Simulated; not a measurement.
{"formula": "Y4GeS3", "space_group": "I4/mmm", "property": "surface energy and work function", "of": {"face": "(1 0 0)", "termination": "Y4GeS3, with Y4GeS3 at 2.81 Å beneath it as cut"}, "method": {"name": "r²SCAN on a slab", "program": "dft", "known_error": "In our r²SCAN tests, work functions were 0.2 eV too low on average and up to 0.7 (37 faces of 16 crystals), and five elements' mean surface energies within 21% of measurement; compounds' are untested."}, "notes": ["The surface stress is rough: in our test on one face of a metal, it went from 0.8 to 1.9 N/m with the mesh and the thickness.", "The cut breaks 9.5 Y–S (2.81 Å) and 3.2 Y–Ge (2.81 Å) bonds per nm², for the two new faces together.", "The slab is bare and stoichiometric. A learned potential (PET-OMat) chose its cut and starting positions, from which r²SCAN relaxed it. A reconstruction may have been missed, and no other thickness was tried."], "caution": "The crystal's structure or ground state is in some doubt; see the notes after the results.", "structure": {"cell": {"a": 5.625, "c": 11.271}, "sites": [["Y", "4c", 0, 0.5, 0], ["Y", "4e", 0, 0, 0.2488], ["Ge", "2a", 0, 0, 0], ["S", "2b", 0, 0, 0.5], ["S", "4d", 0, 0.5, 0.25]], "relaxed_in": "r²SCAN", "starting_structure": "a calculated one from the Alexandria database", "slab": {"atoms": 32, "thickness_A": 11.3, "surface_cell": {"a": 5.63, "b": 11.27, "gamma": 90.0}}}, "values": {"surface_energy_J_per_m2": 0.72, "work_function_eV": 2.72, "tensile_surface_stress_averaged_over_directions_N_per_m": 1.4, "outer_atoms_move_out_from_slab_middle_A": {"Y": -0.15, "Ge": 0.26, "S": 0.04}}, "ground_state": {"method": "r²SCAN", "program": "dft", "energy_above_hull_meV_per_atom": 0, "magnetic_order": "none"}, "notes_on_the_results": {"notes": ["The remaining notes are on the crystal's structure and ground state.", "Learned potentials relaxed some other structures of this formula and put them higher, and DFT didn't calculate them, so one may still be lower."]}, "run_times": {"this_property": ["The learned potential PET-OMat, first guess at the structure, which DFT may not use (8 atoms): 11 s on 4 vCPUs (AMD EPYC).", "The learned potential PET-OMat, screening and relaxations of candidate slabs, 3 runs (at most 112 atoms): from 29 s (1 face) to 3.0 min (12 faces) on 16 vCPUs, summing to 4.0 min.", "r²SCAN relaxation in a fixed cell, 4 runs (cell with vacuum): from 15 s (24 atoms, 49 k-points, 6 steps) to 83 s (24 atoms, 49 k-points, 5 steps) on 16 vCPUs, summing to 3.6 min.", "r²SCAN single point, 6 runs: from 15 s (24 atoms, 100 k-points, cell with vacuum) to 71 s (32 atoms, 50 k-points, cell with vacuum) on 16 vCPUs, summing to 3.6 min.", "r²SCAN single point, 2 runs (8 atoms): 33 s (1,200 k-points) and 35 s (1,300 k-points) on 4 vCPUs (AMD EPYC).", "Together these used 3.1 vCPU-hours.", "These runs were for 4 cuts of its faces together."]}}